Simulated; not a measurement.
{"film": "amorphous In–Ga oxide (In:Ga = 1:2)", "defect": "an added H₂ molecule", "series": "H₂ molecules in amorphous In–Ga oxide (In:Ga = 1:2), from site to site", "method": "Plane-wave PAW DFT in our DFT code, at the one k-point (¼, ¼, ¼) and at the film's own fixed lattice. r²SCAN found the structures, with the middle of a smooth cutoff at 330 eV in the searches and then at 540 eV. HSE06, DD-PBE0 and HISS are single points at those structures, at 510 eV. DD-PBE0 has 1/ε∞ = 0.284 of exact exchange, by the film's calculated ε∞, and HISS is a double range-separated hybrid. An even number of electrons was relaxed without spin, and then tested for a lower magnetic state in r²SCAN, but in the hybrids only at saddles with a narrow gap. \"HSE06, relaxed\" is no single point, but has each structure converged again in HSE06. At each charge DFT relaxed starting structures about the site, and for a full shell that stayed there a learned potential proposed more. The lowest form at the site was taken, which needn't be the lowest in the cell. Where hops were searched, it then settled, step by step, into any lower minimum that it reaches with its electrons kept, either over less than 0.2 eV or, if that minimum is no hop away, by a way no higher than its lowest hop. Values are for the settled form unless they say otherwise. Only intact H₂ was searched, and a split pair may lie lower. Its turning is treated as a harmonic vibration, which is crude in a wide void. A formation energy has the Fermi level at the conduction edge, counts O from ½O₂ and H from ½H₂ at rest, and has Kumagai and Oba's correction for a charge's images. A level (q/q′) is the Fermi level at which those charges tie. Levels are counted from the same method's conduction edge in the perfect cell, with its atoms at rest, so a negative one is in the gap and a positive one in the band. That edge is at Γ, from a 2×2×2 mesh. Electrons that spread over more than a quarter of the atoms are the band's, and give no value. Atoms' shares and charges, lengths and harmonic wavenumbers are r²SCAN's. A free energy adds the ideal gas and three modes for each atom that comes or goes, and no other change in the film's vibrations or edges. To see whether the glass itself had relaxed, each full shell's form was undone, with any missing O put back in the best of up to 25 holes. A form one hop away wasn't, and may include such a gain. It's the end of one of the lowest few hops, and others may end lower. In, Ga and Zn count as bonded to O within 2.65, 2.35 and 2.5 Å, and to H within 2.45, 2.2 and 2.25. A bond to O is broken or made if it passes that by 0.15 Å on both sides. Coordinates are in Å from the O, the vacant site, the H or the middle of two H.", "film's_making": "The film is modelled by 8 cubic, periodic and stoichiometric cells of 180 atoms, with no surface and no hydrogen of their own. A learned potential cooled each from a melt, at 10 K/ps from 1,900 to 700 K, at no pressure. r²SCAN relaxed the cells to zero pressure, though a cube keeps a shear stress of about 1 GPa, and aged them: it put a vacancy (neutral, and +2) or a proton at each O, or a hydride beside each metal atom, relaxed, undid that and relaxed again, and kept any form that was over 0.04 eV lower with no O–O or metal–metal bond. A wider search can still find lower ones. A sputtered or ALD film isn't made so, and its structure may differ.", "known_errors": "At 34 sites r²SCAN's search was repeated with twice the effort and another seed. Of their 60 forms, 49 kept their energy within 0.05 eV. Seven came out lower, by up to 0.4 eV (about 30% of r²SCAN's gap), and four higher, by up to 0.75. Forms in five compositions were relaxed again in cells eight times as large, in r²SCAN at the lower cutoff and with no new search. Some bare vacancies then gave their electrons to the band, and fell by 0.4 to 1.5 eV (30% of r²SCAN's gap or more), so the small cell can hold forms that a film wouldn't. They were all three neutral ones whose filled level lay within 0.3 eV of the conduction edge, three of 13 from there to 0.7, and seven of nine at +1 within 0.6, but none of 13 deeper forms. With electrons kept at the defect, 39 levels moved by 0.05 eV (root mean square; 4% of that gap), and 81 formation energies by 0.06, but 20 others, in which more than five atoms move over 0.5 Å, by 0.18 (15%). At the same structures, 16 r²SCAN levels differed in VASP by 0.04 eV, and 40 formation energies by 0.07 (root mean squares; 3 and 5% of the gap). From each method's conduction edge, 29 levels lay on average 0.57 eV higher in r²SCAN than in the RPA with G₀W₀'s edge, and 0.40 higher in HSE06 (19 and 14% of G₀W₀'s gap). DD-PBE0's and HISS's differed from the RPA's by 2 and 5% of it (root mean squares), though their gaps are 17% wider.", "lab_check": "We found no measured energy of H₂ in such a film, so that is unchecked. In crystalline ZnO, r²SCAN's harmonic H–H stretch was 1.4% under the one that measured lines imply.", "cell": {"atoms": "In24 Ga48 O108", "side_Å": 13.07, "film's_density_g/cm³": 5.82}, "site": "cell 6, site 82, an O that was chosen beside its cell's widest void", "cell's_gap_eV": {"r²SCAN": 1.98, "HSE06": 3.03, "DD-PBE0": 4.06, "HISS": 4.0, "HSE06, relaxed": 3.09}, "charges": [{"charge": "0", "starting_structures": "33, of which 4 went to another place or bonding", "hydrogen_is": "H₂", "hydrogen": [{"nearest_O_Å": 2.311, "other_H_Å": 0.745, "Bader_charge_e": -0.02}, {"nearest_O_Å": 2.185, "other_H_Å": 0.745, "Bader_charge_e": -0.01}], "from_the_chosen_site_Å": 2.53, "film's_change": {"furthest_move": "O by 0.11 Å"}, "atoms_within_3.5_Å_xyz": "H 0.11 0.15 0.32; H -0.11 -0.15 -0.32; O -1.67 0.18 -1.82; O 0.13 2.44 0.63; O 2.12 -0.58 1.35; In -1.51 2.02 -0.65; O 1.80 -1.48 -1.22; O -0.11 -1.97 1.94; In 1.00 -2.64 0.28; In -1.93 -0.79 1.93; Ga 2.86 -0.01 -0.44; Ga -1.96 -1.63 -1.48; O 2.15 1.18 -1.67; O -2.71 0.96 0.98; Ga 0.96 -0.71 2.80; O -0.40 0.57 3.08; O -2.61 -1.82 0.20; O -0.46 -2.82 -1.55", "H's_wavenumbers_cm⁻¹": [4318, 627, 615, 483, 338, 302], "formation_energy_eV": {"r²SCAN": 0.37, "HSE06": 0.49, "DD-PBE0": 0.47, "HISS": 0.44, "HSE06, relaxed": 0.49}, "to_add_for_a_free_energy_eV": {"for its H, against 0.05 bar of H₂": {"100 °C": 0.62, "250 °C": 0.83, "400 °C": 1.04}}}], "note_on_the_runs": "A run of rough relaxations has up to four, with the time of all and the steps of the longest.", "run_times": ["rough r²SCAN relaxations of a search, in our DFT code, 11 runs (180 to 182 atoms): 101 to 1,295 s each on 4 vCPUs (AMD EPYC, Intel Xeon).", "relaxations with a learned potential, and not DFT (182 atoms): 6 s on one shared H100.", "r²SCAN relaxation and single point, in our DFT code, 2 runs (180 to 182 atoms): 217 to 221 s each on 8 vCPUs (AMD EPYC).", "single points in HSE06, DD-PBE0, HISS, with the search for lower states, in our DFT code (182 atoms): 42 s on one H100.", "HSE06 relaxation and single point, in our DFT code, 2 runs (180 to 182 atoms): 25 to 26 s each on one H100.", "r²SCAN force constants by finite differences, in our DFT code (182 atoms): 374 s on 8 vCPUs (AMD EPYC).", "the molecule H₂ in each method, in our DFT code (2 atoms): 43 s on one H200.", "single points in HSE06, DD-PBE0, HISS, with the search for lower states, in our DFT code (180 atoms): 1,153 s on 16 vCPUs (Intel Xeon).", "single points in r²SCAN, HSE06, DD-PBE0, HISS, with the search for lower states, in our DFT code (180 atoms): 3,346 s on 32 vCPUs (AMD EPYC).", "single points in HSE06, with the search for lower states, in our DFT code (180 atoms): 42 s on one H100."]}